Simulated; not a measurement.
{"formula": "CuAsS", "space_group": "R-3m", "property": "relaxed structure and formation energy", "method": {"name": "r²SCAN+rVV10", "program": "dft", "known_error": "On layered crystals in our tests, it missed measured formation enthalpies by 0.08 eV per atom and volumes by 1.9% on average. Its competing phases and elements may have used any of our builds. Put on one zero, their energies agreed within 0.13 meV per atom in nine of ten, but about one magnetic run in fifty ended in another state."}, "notes": ["A learned potential took the relaxation's first steps, and DFT finished it. No distortion of lower symmetry was looked for, except any that an order of spins or orbitals brings, so the crystal may be unstable against one.", "The hull is built from a list of measured and predicted phases of these elements, in the same method. Most of those were relaxed by a learned potential and then loosely by DFT, which in a few left the potential's cell as it was.", "In our tests the cohesive energies of 22 transition metals missed by 0.4 eV per atom on average, and a compound carries its elements' errors in proportion.", "The states at the Fermi level are averaged over about 0.1 eV.", "The formation energy is relative to fcc Cu, grey As and orthorhombic S₈."], "structure": {"cell": {"a": 3.668, "c": 28.765}, "sites": [["Cu", "6c", 0, 0, 0.1959], ["As", "6c", 0, 0, 0.3563], ["S", "6c", 0, 0, 0.1127]], "relaxed_in": "r²SCAN+rVV10", "before_relaxation": {"source": "a calculated one from the Alexandria database", "space_group": "C2/m", "cell": {"a": 6.437, "b": 3.714, "c": 9.997, "beta": 103.02}, "sites": [["Cu", "4i", 0.1964, 0, 0.0873], ["As", "4i", 0.3577, 0, 0.569], ["S", "4i", 0.1108, 0, 0.8393]]}}, "values": {"formation_energy_eV_per_atom": -0.142, "energy_above_hull_meV_per_atom": 93, "cohesive_energy_eV_per_atom": 3.57, "band_gap_eV": 0.0, "states_at_fermi_level_per_eV_per_atom": 0.66, "unenhanced_sommerfeld_coefficient_mJ_per_K2_per_mol_of_atoms": 1.56, "density_g_per_cm3": 5.07, "volume_Å3_per_atom": 18.62, "magnetic_order": "none", "dimensions_of_bonding": 2, "is_polar": false, "nearest_neighbours_Å": {"Cu–S": 2.23, "As–As": 2.5}, "neighbours": {"Cu": "4 S (3 at 2.23 and 1 at 2.39 Å) and 3 Cu at 2.70 Å [CuS₄ tetrahedron]", "As": "3 As at 2.50 Å", "S": "4 Cu (3 at 2.23 and 1 at 2.39 Å)"}, "lowest_mixture_of_other_formulas": [{"formula": "Cu9As4S12", "space_group": "R3", "share_of_atoms": 0.694, "formation_energy_eV_per_atom": -0.325, "structure_is_by_analogy": true}, {"formula": "As", "share_of_atoms": 0.222}, {"formula": "Cu", "share_of_atoms": 0.083}], "energy_above_that_mixture_meV_per_atom": 84}, "measured": ["Measured on CuAsS (lautite, Pna21): density 4.9 g/cm³ (measured).", "Measured on CuAsS (lautite, Pna21): density 4.9 g/cm³.", "Measured on CuAsS (Pnma): formation enthalpy -64.3 kJ/mol (at 298 K, by electromotive force measurements).", "Measured on CuAsS (Pnma): formation enthalpy -64.11 kJ/mol (298 K, EMF with Cu+ solid electrolyte).", "Measured on CuAsS (Pnma): volume 19.37 Å³/atom (diffraction)."], "notes_on_the_results": {"notes": ["The crystal's relaxation began in space group C2/m with 6 atoms in the primitive cell, and ended within 0.03 Å of the higher symmetry of space group R-3m.", "Through its 4 S, Cu shares edges with 3 Cu, and corners with 6 Cu (Cu–S–Cu 110°). That count leaves out As.", "The strongest bonds, judged by their lengths, form layers, and the shortest contact between those is As–S at 3.34 Å.", "The crystal lies 93 meV per atom above another structure of this formula, a measured one (COD 2217766) in space group Pnma. That structure has a formation energy of −0.236 eV per atom and 19.0 Å³ per atom, and is listed with 12 atoms in its primitive cell. On its own mesh of k-points, that structure's gap is zero in r²SCAN+rVV10.", "No lower state came from starting with parallel or opposed spins."]}, "run_times": {"relaxation_and_ground_state": ["The learned potential PET-MAD, first guess at the structure, which DFT may not use (6 atoms): 16 s on 4 vCPUs (AMD EPYC).", "r²SCAN+rVV10 single point, 5 runs (6 atoms): from 10 s (300 k-points, light settings) to 14 s (72 k-points, spin-polarised) on 4 vCPUs (AMD EPYC), summing to 56 s.", "r²SCAN+rVV10 single point, 8 runs (spin-polarised, light settings): from 6 s (6 atoms, 300 k-points) to 12 s (12 atoms, 150 k-points) on 16 vCPUs (AMD EPYC), summing to 73 s.", "r²SCAN+rVV10 relaxation, 2 runs (6 atoms): 15 s (363 k-points, 9 steps) and 19 s (768 k-points, 7 steps) on 16 vCPUs (AMD EPYC).", "r²SCAN+rVV10 single point with band energies (6 atoms, 384 k-points, bands at 528 k-points): 11 s on 16 vCPUs (AMD EPYC).", "Together these used 36 vCPU-minutes."]}}